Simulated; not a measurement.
{"subject": "Segregation of Mg to the coincidence interface of Rh(111) with Ta-terminated WC-type TaN(0001)", "series": ["Guests at the coincidence interface of Rh(111) with Ta-terminated WC-type TaN(0001), in which the guest changes", "Mg at the interfaces of Rh (fcc), in which the other material or the faces that meet changes"], "method": "Plane-wave PAW r²SCAN, at a cutoff of 510 eV, with no spin–orbit coupling, zero-point energy or entropy. The periodic cell has 187 sites and one guest for every 1.00 nm² of the interface, 10.7 Å from its images. Its size is fixed, and its second interface, whose atoms are held, is 13.3 Å away across the Rh. The learned potential PET-MAD proposed forms at the interface from 27 starts. r²SCAN relaxed 7 of those forms, mostly the likeliest to be lowest. The perfect crystal, in a cell of 108 sites, was searched likewise. The starts had the guest both on sites and in holes, and an atom that it replaces goes to the perfect crystal. A guest beside a vacancy wasn't tried, and a large one may lie lower there. Nor was it tried on the sites of the TaN or inside that, where it may lie lower. Relaxations ran to 0.015 eV/Å, looser than the program's default, on 4 k-points with a Gaussian smearing of 0.25 eV. Each energy is a single point on 25 k-points, at a smearing of 0.15 eV, with a search for lower electronic states, extrapolated to no smearing. In those the program solves a few k-points and interpolates to the rest, which isn't its default, and the search's trials take a coarser mesh. The other cells' meshes are about as dense. The other methods are such single points on r²SCAN's lowest structures, scaled to their own volume of Rh: PBEsol (480 eV, lengths × 0.9943) and RPBE (480 eV, lengths × 1.0142). Neighbours are an element's atoms up to 1.25 times as far as its nearest. A segregation energy is a form's energy less that of the guest's lowest form in the perfect crystal, so a negative one means that the interface binds it. Whether the guest would dissolve or precipitate isn't tested.", "known_errors": "In our tests on 6 cases at interfaces, twice the area moved the lowest segregation energy by 0.04 eV on average (8% of the mean size, and at most 0.11 eV), and the change in the work of separation by 0.07 eV on average (8% of the mean size, and at most 0.18 eV). Harder searches on other potentials found a form over 0.05 eV lower, in the bulk or at the interface, in none of 20 random cases, and on the faces in 4 of 20. None of those tests had a compound wire or SiO2. ", "lab_check": "Too few measurements could be compared to pass or fail our segregation energies at interfaces. Against the only one, a loosely measured enthalpy at Al's interface with Al₂O₃, r²SCAN bound the guest too weakly, by 57% of the measured size.", "clean_interface": {"method": "r²SCAN", "surface_cells_of_wire_and_partner": [16, 13], "angle_between_their_shortest_lattice_vectors_deg": 13.9, "wire_strain_percent": 0, "partner_principal_strains_percent": [1.5, 1.5], "wire_thickness_A": 13.3, "partner_thickness_A": 10.9, "wire_atoms_in_a_full_layer": 16, "wire_atoms_added_at_the_interface": 0, "wires_outer_layers": [{"atoms": 16, "spacing_from_the_partners_first_layer_A": 2.23}], "pairs_across_the_interface": {"Rh-N": {"shortest_A": 3.6}, "Rh-Ta": {"shortest_A": 2.46, "within_3.74_A": {"pairs_per_nm2": 54.0, "mean_A": 2.97}}}, "work_of_separation_J_m2": 5.8, "work_of_parting_one_layer_within_the_wire_J_m2": 3.48, "found_by": "learned potentials' searches over translations and the number of the wire's atoms, with the lowest forms relaxed in r²SCAN. The orientation and termination were chosen, and the interface was kept sharp."}, "in_the_perfect_crystal": [{"form": "in place of Rh", "r²SCAN": {"site_without_the_guest": {"neighbours": "12 Rh at a mean 2.69 Å", "Voronoi_volume_A3": 13.7}, "guest_to_neighbours_A": {"Rh": [2.7, 2.7, 2.7, 2.7, 2.7, 2.7, 2.7, 2.7, 2.7, 2.7, 2.7, 2.7]}, "guest_Voronoi_volume_A3": 14.0, "largest_move_of_the_host_A": 0.02, "guest_Bader_charge_e": 1.62}}], "at_the_interface": [{"form": "in place of Rh, 3.4 Å from the plane", "such_places_per_nm2": 3.0, "r²SCAN": {"site_without_the_guest": {"neighbours": "12 Rh at a mean 2.71 Å", "Voronoi_volume_A3": 14.0}, "guest_to_neighbours_A": {"Rh": [2.66, 2.67, 2.7, 2.71, 2.72, 2.72, 2.73, 2.74, 2.75, 2.77, 2.78, 2.83]}, "guest_Voronoi_volume_A3": 14.4, "largest_move_of_the_host_A": 0.06, "guest_Bader_charge_e": 1.61, "segregation_energy_eV": -0.13}}, {"form": "in place of Rh, 3.3 Å from the plane", "such_places_per_nm2": 3.0, "r²SCAN": {"site_without_the_guest": {"neighbours": "12 Rh at a mean 2.71 Å", "Voronoi_volume_A3": 14.1}, "guest_to_neighbours_A": {"Rh": [2.69, 2.69, 2.71, 2.72, 2.73, 2.73, 2.76, 2.77, 2.77, 2.78, 2.78, 2.79]}, "guest_Voronoi_volume_A3": 14.6, "largest_move_of_the_host_A": 0.09, "guest_Bader_charge_e": 1.61, "segregation_energy_eV": -0.09}}, {"form": "in place of Rh, 3.4 Å from the plane", "such_places_per_nm2": 3.0, "r²SCAN": {"site_without_the_guest": {"neighbours": "12 Rh at a mean 2.71 Å", "Voronoi_volume_A3": 14.0}, "guest_to_neighbours_A": {"Rh": [2.68, 2.7, 2.71, 2.71, 2.71, 2.72, 2.72, 2.75, 2.75, 2.75, 2.76, 2.81]}, "guest_Voronoi_volume_A3": 14.4, "largest_move_of_the_host_A": 0.09, "guest_Bader_charge_e": 1.61, "segregation_energy_eV": -0.05}}, {"form": "in place of Rh, 3.4 Å from the plane", "such_places_per_nm2": 1.0, "r²SCAN": {"site_without_the_guest": {"neighbours": "12 Rh at a mean 2.70 Å", "Voronoi_volume_A3": 13.9}, "guest_to_neighbours_A": {"Rh": [2.69, 2.69, 2.7, 2.7, 2.7, 2.71, 2.74, 2.74, 2.74, 2.74, 2.74, 2.75]}, "guest_Voronoi_volume_A3": 14.2, "largest_move_of_the_host_A": 0.04, "guest_Bader_charge_e": 1.61, "segregation_energy_eV": -0.05}}, {"form": "in place of Rh, 3.4 Å from the plane", "such_places_per_nm2": 3.0, "r²SCAN": {"site_without_the_guest": {"neighbours": "12 Rh at a mean 2.70 Å", "Voronoi_volume_A3": 13.9}, "guest_to_neighbours_A": {"Rh": [2.65, 2.68, 2.69, 2.69, 2.7, 2.7, 2.71, 2.71, 2.75, 2.76, 2.78, 2.87]}, "guest_Voronoi_volume_A3": 14.3, "largest_move_of_the_host_A": 0.11, "guest_Bader_charge_e": 1.61, "segregation_energy_eV": -0.01}}, {"form": "in place of Rh, 3.4 Å from the plane (the tightest site)", "such_places_per_nm2": 3.0, "r²SCAN": {"site_without_the_guest": {"neighbours": "12 Rh at a mean 2.69 Å", "Voronoi_volume_A3": 13.7}, "guest_to_neighbours_A": {"Rh": [2.61, 2.64, 2.68, 2.7, 2.7, 2.7, 2.72, 2.74, 2.74, 2.76, 2.77, 2.77]}, "guest_Voronoi_volume_A3": 14.1, "largest_move_of_the_host_A": 0.12, "guest_Bader_charge_e": 1.61, "segregation_energy_eV": 0.0}}, {"form": "in place of Rh, 1.1 Å from the plane (the roomiest site)", "such_places_per_nm2": 3.0, "r²SCAN": {"site_without_the_guest": {"neighbours": "2 Ta at a mean 2.77 Å and 9 Rh at a mean 2.71 Å", "Voronoi_volume_A3": 14.5}, "guest_to_neighbours_A": {"Rh": [2.54, 2.59, 2.61, 2.64, 2.66, 2.68, 2.75, 2.78, 2.89], "Ta": [2.76, 3.22, 3.23]}, "guest_Voronoi_volume_A3": 14.7, "largest_move_of_the_host_A": 0.14, "guest_Bader_charge_e": 1.59, "segregation_energy_eV": 0.79}}], "lowest_form": {"segregation_energy_eV": {"r²SCAN": -0.13, "PBEsol": -0.17, "RPBE": -0.16}, "agreement": "The methods agree on the sign. In r²SCAN, PBEsol and RPBE the interface binds the guest. They span 0.04 eV, or 24% of the largest."}, "cohesion": {"method": "The cell is parted between its two materials by 13 Å of vacuum, with a dipole correction, and relaxed. The change in the work of separation is the guest's energy on the faces less that in its lowest form at the interface (Rice and Wang's measure), so a positive one strengthens it and a negative one embrittles it. This is ideal brittle parting, with no plasticity, and it matters only as far as the guest gathers there. r²SCAN relaxed 3 of the potential's forms on the faces. The two materials stay joined at the cell's second interface.", "lab_check": "This sort missed its lab check, of the sign of a guest's effect on adhesion. With the guest in the lowest form that counted on either face, r²SCAN (in some cases r²SCAN+rVV10) had the right sign in 12 of 13 cases where it lowers a measured adhesion, and in 6 of 11 where it raises one (3 of 11 before we found values on oxides' faces unsound, and stopped counting them). With the guest kept on the wire's face those were 9 of 13 and 9 of 11. Most of the measurements are loose, and a bare face can be far more reactive than a real one.", "doubts": ["Some of these results are doubtful; see the notes after them."], "with_the_guest_on_the_face_of_the_wire": {"form": "in place of Rh, 0.4 Å beyond the outermost plane of the face of Rh", "r²SCAN": {"site_without_the_guest": {"neighbours": "9 Rh at a mean 2.68 Å"}, "guest_off_that_site_A": 0.37, "guest_to_neighbours_A": {"Rh": [2.76, 2.76, 2.76, 2.76, 2.76, 2.76, 2.92, 2.93, 2.93]}, "largest_move_of_the_host_A": 0.06, "guest_Bader_charge_e": 1.55, "change_in_work_function_eV": -0.14, "segregation_energy_eV": -0.76}, "change_in_work_of_separation_eV_per_guest": {"r²SCAN": -0.63, "PBEsol": -0.73, "RPBE": -0.49}}, "with_the_guest_on_the_face_of_the_other_material": {"form": "added, 2.3 Å beyond the outermost plane of the face of TaN", "r²SCAN": {"guest_to_neighbours_A": {"Ta": [2.88, 2.88, 2.88]}, "largest_move_of_the_host_A": 0.04, "guest_Bader_charge_e": 1.11, "change_in_work_function_eV": -0.93}}, "notes_on_the_results": {"doubts": ["In r²SCAN, on the faces, the cell without the guest is magnetic, which may be an artefact.", "The clean Rh parts more easily within itself, so this isn't where the joint would break, and its own atoms may also gain by staying on the other face."]}}, "structure": {"about": "The lowest form at the interface, relaxed in r²SCAN, in Å, from the guest outwards. The interface is normal to z.", "cell": [[10.749, 0.0, 0.0], [-5.375, 9.309, 0.0], [-5.375, 3.103, 24.189]], "atoms": "Mg 0.00 0.00 0.00; Rh -1.30 2.32 -0.01; Rh 1.32 -0.67 2.22; Rh -1.30 0.75 -2.24; Rh -2.70 -0.09 -0.05; Rh 1.38 -2.34 -0.05; Rh -1.31 -2.38 -0.05; Rh 2.72 0.00 -0.13; Rh 1.42 2.35 -0.07; Rh 0.05 -1.59 -2.25; Rh 1.39 0.75 -2.28; Rh -1.36 -0.86 2.27; Rh 0.16 1.67 2.28; Rh -2.55 1.42 2.23; Rh 0.04 3.05 -2.23; Rh -2.63 -1.60 -2.23; Rh 2.80 1.59 2.03; Rh 0.05 -3.09 2.23; Rh 2.73 -1.59 -2.26; Ta -0.49 0.48 4.43; Rh 3.95 -0.81 2.06; Rh -3.95 2.25 -0.07; Rh -2.63 3.06 -2.23; Rh 0.05 4.62 -0.01; Rh -3.98 0.73 -2.27; Rh -1.28 -0.81 -4.40; Rh -2.60 -3.18 2.24; Rh -1.29 3.84 2.34; Rh 4.04 -2.37 -0.06; Rh 0.05 1.51 -4.44; Rh 2.62 -3.17 2.26; Rh -1.28 -3.92 -2.25; Rh 2.75 3.06 -2.27; Rh 1.41 -3.91 -2.24; Rh 1.41 -0.83 -4.44; Rh -4.09 -0.93 2.20; Rh 4.08 0.74 -2.30; Rh 1.43 3.94 2.24; Ta 1.68 -1.70 4.43; Ta 2.38 1.16 4.42; Ta -1.28 -2.38 4.43; Rh -2.65 4.62 -0.01; Rh -2.63 1.54 -4.46; Rh 5.40 -0.10 -0.12; Rh 0.06 -3.17 -4.42; Rh 2.74 1.50 -4.47; Ta -3.34 -0.15 4.43; Ta 0.33 3.32 4.47; Ta -2.54 2.70 4.46; Rh -3.91 3.68 2.25; Rh -5.29 1.40 2.04; Rh -3.97 -0.80 -4.43; N -0.03 -1.19 5.89; Rh -1.29 3.83 -4.46; Rh -2.64 -3.15 -4.40; Rh 1.38 3.83 -4.44; Rh 4.08 -3.93 -2.23; Rh 5.42 -1.62 -2.27; Rh 4.10 -0.83 -4.45; Rh 2.76 -3.16 -4.44; N 0.77 1.67 5.92; N -2.10 0.99 5.92; Ta 4.59 -0.96 4.42; Rh 5.26 -3.13 2.25; Rh -5.30 3.07 -2.26; N 2.87 -0.48 5.89; Rh 0.10 -0.09 -6.61; Ta -4.15 -3.12 4.43; N -2.93 -1.88 5.89; Ta 3.74 -3.82 4.47; Rh -6.62 2.30 -0.12; Rh -5.29 4.64 -0.07; Rh -1.29 -2.37 -6.54; Rh -3.97 3.84 -4.44; N 2.04 -3.33 5.92; Rh -5.32 1.52 -4.45; Rh -2.62 0.01 -6.61; Rh -1.27 2.28 -6.66; Rh 1.40 2.24 -6.65; Rh 1.45 -2.41 -6.60; Rh 6.77 -2.41 -0.06; N -1.28 3.84 5.94; Rh 2.78 -0.07 -6.65; Ta -5.43 2.01 4.42; Ta -0.45 0.49 7.32; N 1.60 4.55 5.92; Ta 1.62 -1.66 7.32; Rh 5.43 -3.15 -4.44; N -4.99 0.28 5.89; Ta -1.28 -2.37 7.31; Ta 2.44 1.20 7.31; Rh -6.52 3.80 2.18; N -4.18 3.14 5.92; Ta -4.57 4.83 4.43; Ta -3.35 -0.21 7.31; Ta 0.37 3.35 7.33; Rh -4.00 2.31 -6.64; Rh 0.01 -4.70 -6.61; Rh 4.06 2.27 -6.65; N 4.94 -2.61 5.92; Rh 6.77 -3.95 -2.24; Rh 4.13 -2.35 -6.65; Ta -2.52 2.65 7.33; Rh 5.44 -0.01 -6.65; Rh 2.74 -4.71 -6.66; Ta 4.52 -0.93 7.31; N -0.04 -1.18 8.75; Rh -6.68 3.83 -4.44; Rh 0.09 -1.72 -8.73; N 0.79 1.68 8.76; Ta -4.17 -3.08 7.32; Rh -1.14 0.74 -8.87; N -2.11 0.97 8.75; Rh 1.44 0.55 -8.94; Rh -7.96 4.61 -0.04; Rh -2.53 -1.50 -8.73; N 2.86 -0.46 8.76; Ta -5.42 1.93 7.31; Ta -1.69 5.51 7.33; N -2.93 -1.89 8.75; Rh 0.03 3.10 -8.93; Rh 2.83 -1.71 -8.93; N -7.09 2.40 5.89; N 2.03 -3.32 8.76; Ta -7.55 4.05 4.43; N -1.28 3.84 8.76; Rh -1.41 -3.88 -8.73; Rh 6.80 -2.32 -6.61; Rh -3.91 0.86 -8.93; Rh 5.43 -4.69 -6.66; Rh 2.60 3.05 -8.93; Rh -2.58 3.07 -8.93; Rh 1.34 -4.04 -8.87; Ta -4.59 4.79 7.32; Rh 4.09 0.73 -9.00; N -6.25 5.27 5.89; N -5.00 0.26 8.75; N -4.19 3.12 8.75; Ta -0.45 0.49 10.19; N 4.93 -2.60 8.76; Ta 1.62 -1.66 10.19; Ta -1.28 -2.37 10.19; Ta 2.44 1.20 10.20; Rh 4.08 -3.97 -8.93; Rh 5.57 -1.47 -8.94; Ta 0.37 3.35 10.19; Ta -3.35 -0.21 10.19; Ta -2.53 2.65 10.18; Rh -5.49 3.12 -8.94; Ta -0.06 -1.09 -11.10; Ta -7.49 4.07 7.32; Ta 0.80 1.73 -11.11; Ta -2.18 0.94 -11.11; Ta -4.17 -3.08 10.19; Rh 8.07 -4.72 -6.60; Ta 2.84 -0.40 -11.13; N -7.07 2.40 8.75; N -0.03 -1.18 11.61; Ta -1.69 5.51 10.19; Ta -5.42 1.93 10.20; N 0.77 1.67 11.59; Ta 2.04 -3.25 -11.11; Rh 6.71 -3.81 -8.87; N -2.11 0.99 11.59; Ta -0.78 -4.07 -11.10; N -6.25 5.27 8.75; N 2.87 -0.48 11.62; Ta 3.74 2.38 -11.13; Ta -6.23 -0.93 10.20; N -2.93 -1.88 11.61; Ta -4.60 4.79 10.19; Ta -4.15 3.08 -11.11; N -1.28 3.84 11.57; Ta 4.87 -2.61 -11.11; Ta 5.70 0.22 -11.13; N -5.00 0.28 11.62; N -4.18 3.14 11.59; N 4.94 -2.62 11.59; Ta 4.09 -5.47 -11.13; Ta -7.49 4.07 10.19; N -9.14 4.55 8.76; N -3.33 5.97 11.59; Ta 7.75 -1.95 -11.10; N -7.10 2.40 11.62; Ta 7.05 -4.81 -11.11; N -6.25 5.26 11.61; N -9.16 4.54 11.59"}, "run_times": ["relaxations with the learned potential PET-MAD, which propose the guest's sites, 3 runs (108 to 187 atoms): 161 to 288 s each on 16 vCPUs (AMD EPYC, Intel Xeon).", "r²SCAN relaxation, 3 runs (108 to 109 atoms): 135 to 545 s each on 8 vCPUs (AMD EPYC, Intel Xeon).", "r²SCAN single point, with a search for lower electronic states, in the DFT code, 3 runs (108 to 187 atoms): 35 to 117 s each on one H200.", "r²SCAN single point, with a search for lower electronic states, in the DFT code, 8 runs (108 to 187 atoms): 541 to 5,947 s each on 16 vCPUs (AMD EPYC, AMD EPYC 9755, Intel Xeon).", "PBEsol stresses of the perfect crystal, for its lattice, in the DFT code (1 atoms): 6 s on 16 vCPUs (AMD EPYC).", "PBEsol single point, with a search for lower electronic states, in the DFT code, 2 runs (108 to 187 atoms): 255 to 1,320 s each on 16 vCPUs (Intel Xeon).", "PBEsol single point, with a search for lower electronic states, in the DFT code, 4 runs (108 to 188 atoms): 25 to 74 s each on one H100.", "RPBE stresses of the perfect crystal, for its lattice, in the DFT code (1 atoms): 5 s on 16 vCPUs (AMD EPYC).", "RPBE single point, with a search for lower electronic states, in the DFT code, 2 runs (108 to 187 atoms): 247 to 1,471 s each on 16 vCPUs (AMD EPYC, Intel Xeon 6975P-C).", "RPBE single point, with a search for lower electronic states, in the DFT code, 3 runs (108 to 187 atoms): 24 to 68 s each on one H200.", "r²SCAN relaxation, 2 runs (187 atoms): 17 to 68 s each on one H200.", "r²SCAN relaxation, 8 runs (187 atoms): 391 to 1,355 s each on 16 vCPUs (AMD EPYC, AMD EPYC 9755, Intel Xeon).", "PBEsol single point, with a search for lower electronic states, in the DFT code, 2 runs (187 atoms): 43 to 46 s each on one H200.", "r²SCAN relaxation, 3 runs (187 to 188 atoms): 1,617 to 4,086 s each on 32 vCPUs (AMD EPYC, Intel Xeon).", "r²SCAN relaxation (187 atoms): 84 s on one H100.", "r²SCAN single point, with a search for lower electronic states, in the DFT code, 3 runs (187 to 188 atoms): 143 to 168 s each on one H100.", "RPBE single point, with a search for lower electronic states, in the DFT code, 3 runs (187 to 188 atoms): 65 to 83 s each on one H100."]}